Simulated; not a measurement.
{"formula": "LaScPd6", "space_group": "P4/mmm", "property": "relaxed structure and formation energy", "method": {"name": "r²SCAN", "program": "dft", "known_error": "On alloys and other crystals with few anions or none in our tests, it missed measured formation enthalpies by 0.05 eV per atom and volumes by 1.5% on average. Its competing phases and elements may have used any of our builds. Put on one zero, their energies agreed within 0.13 meV per atom in nine of ten, but about one magnetic run in fifty ended in another state."}, "notes": ["A learned potential took the relaxation's first steps, and DFT finished it. No distortion of lower symmetry was looked for, except any that an order of spins or orbitals brings, so the crystal may be unstable against one.", "The hull is built from a list of measured and predicted phases of these elements, in the same method. Most of those were relaxed by a learned potential and then loosely by DFT, which in a few left the potential's cell as it was.", "In our tests the cohesive energies of 22 transition metals missed by 0.4 eV per atom on average, and a compound carries its elements' errors in proportion.", "The states at the Fermi level are averaged over about 0.1 eV.", "A label such as Pd1 counts that element's sites, in the structure's order.", "The formation energy is relative to double hcp La, hcp Sc (ferromagnetic in r²SCAN, unlike the real metal; the moments lower that metal by about 40 meV per Sc atom) and fcc Pd (ferromagnetic in r²SCAN, unlike the real metal; the moments lower that metal by about 10 meV per Pd atom).", "Our list of phases has no other structure of this formula, so none was compared."], "structure": {"cell": {"a": 4.106, "c": 8.115}, "sites": [["La", "1a", 0, 0, 0], ["Sc", "1b", 0, 0, 0.5], ["Pd", "1c", 0.5, 0.5, 0], ["Pd", "1d", 0.5, 0.5, 0.5], ["Pd", "4i", 0, 0.5, 0.2666]], "relaxed_in": "r²SCAN", "before_relaxation": {"source": "a calculated one from the Alexandria database", "space_group": "P4/mmm", "cell": {"a": 4.16, "c": 8.1}, "sites": [["La", "1a", 0, 0, 0], ["Sc", "1b", 0, 0, 0.5], ["Pd", "1c", 0.5, 0.5, 0], ["Pd", "1d", 0.5, 0.5, 0.5], ["Pd", "4i", 0, 0.5, 0.2664]]}}, "values": {"formation_energy_eV_per_atom": -0.834, "energy_above_hull_meV_per_atom": 9, "cohesive_energy_eV_per_atom": 4.9, "band_gap_eV": 0.0, "states_at_fermi_level_per_eV_per_atom": 0.29, "unenhanced_sommerfeld_coefficient_mJ_per_K2_per_mol_of_atoms": 0.67, "density_g_per_cm3": 9.98, "volume_Å3_per_atom": 17.11, "magnetic_order": "none", "dimensions_of_bonding": 3, "is_polar": false, "nearest_neighbours_Å": {"Pd–Pd": 2.79, "Sc–Pd": 2.79, "La–Pd": 2.9}, "neighbours": {"La": "12 Pd (4 at 2.90 and 8 at 2.98 Å) [cuboctahedron]", "Sc": "12 Pd (8 at 2.79 and 4 at 2.90 Å) [cuboctahedron]", "Pd1": "4 La at 2.90 Å and 8 Pd at 2.98 Å [cuboctahedron]", "Pd2": "8 Pd at 2.79 Å and 4 Sc at 2.90 Å [cuboctahedron]", "Pd3": "2 Sc at 2.79 Å, 8 Pd (2 at 2.79, 4 at 2.90 and 2 at 2.98 Å) and 2 La at 2.98 Å [cuboctahedron]"}, "lowest_mixture_of_other_formulas": [{"formula": "LaPd3", "space_group": "Pm-3m", "share_of_atoms": 0.5, "formation_energy_eV_per_atom": -0.82, "structure_is_from": "the Materials Project"}, {"formula": "ScPd3", "space_group": "Pm-3m", "share_of_atoms": 0.5, "formation_energy_eV_per_atom": -0.867, "structure_is_from": "the Materials Project"}], "energy_above_that_mixture_meV_per_atom": 9}, "notes_on_the_results": {"notes": ["The relaxed crystal is itself among the listed phases, one built by analogy with a form of CeScPd₆.", "No lower state came from starting with parallel spins.", "Its electrons could fill whole bands, but these overlap the next by at least 1.43 eV."]}, "run_times": {"relaxation_and_ground_state": ["The learned potential PET-MAD, first guess at the structure, which DFT may not use (8 atoms): 14 s on 4 vCPUs (AMD EPYC).", "r²SCAN single point, 5 runs (8 atoms): from 7 s (216 k-points, light settings) to 19 s (648 k-points) on 4 vCPUs (AMD EPYC), summing to 66 s.", "r²SCAN relaxation (8 atoms, 294 k-points, 4 steps): 18 s on 4 vCPUs (AMD EPYC).", "r²SCAN single point with band energies (8 atoms, 384 k-points, bands at 160 k-points): 20 s on 4 vCPUs (AMD EPYC).", "Together these used 7.9 vCPU-minutes."]}}